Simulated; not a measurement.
{"material": "amorphous Si₀.₉Al₀.₁O₁.₄₂N₀.₃₅ on Si₃Ge", "family": "amorphous insulators on silicon, germanium and other cubic channels", "design": {"channel": "Si3Ge", "host": "Si", "guest": "Al", "share": 0.1, "nitrogen": 0.2}, "what": "one cell of amorphous Si₀.₉Al₀.₁O₁.₄₂N₀.₃₅", "formula": "Al4N16O60Si39", "method": "Quenched from the melt with the learned potential PET-MAD, which also gave the vibrations, and relaxed with its cell in r²SCAN (our DFT code). The gap with vibrations is from one snapshot, so its difference from the gap at rest is noisy. A gap is at Γ. It passes over one filled level for every 20 anions, and up to as many empty ones that are spread over fewer than ten atoms. The optical permittivity is from r²SCAN in VASP.", "check_against_measurements": {"summary": "This method failed its check, against internal photoemission from one group on 12 channels and photoemission from seven groups on silicon. Between channels, a change in the insulator's conduction edge over the channel's valence edge was 0.68 eV off (root mean square), where 0.5 was allowed and predicting no change gives 0.70. A change of insulator was 0.69 eV off for electrons, against 0.64, and 0.87 for holes, against 0.92. Without silica, both were about twice as far off as predicting no change. Against internal photoemission, the conduction edges of insulators other than silica lay 0.5 eV too low on silicon, on average, and 0.5 eV too high on germanium. Barriers for holes were 0.7 eV too high on average, and Al₂O₃'s and HfO₂'s on silicon 0.9 to 2.3 eV too high. Nine of the alloy channels weren't compared, SiGe among them. The channel's gap, which the barrier for electrons subtracts, is unchecked, as are the density, the permittivity and the bonds.", "properties": {}}, "caveats": ["By our own rule, a cell is partly crystallised if its cations' strongest Bragg peak is over half a perfect crystal's. Glassy ones have 0.15 to 0.4 of it, and some lie between.", "The hybrid's gaps of these glasses can miss those of real films by about 2 eV either way. Silica's is 9.9 eV against a measured 8.9 (Afanas'ev and Stesmans, 2000)."], "quench_ps": 13.8, "partly_crystallised": false, "density_g_cm3": 2.441, "optical_permittivity_zz": 2.501, "gap_ev": {"r2scan": 3.989, "hse06": 4.901, "dielectric_dependent_pbe0": 6.995, "dielectric_dependent_pbe0_with_vibrations": 6.667}, "cations": {"Al": {"anions_around": 4.0, "median_bond_angstrom": 1.755}, "Si": {"anions_around": 4.0, "median_bond_angstrom": 1.638}}, "largest_force_left_ev_angstrom": 0.028, "structure_from_learned_potential": {"lattice_angstrom": [[11.812, 0.0, 0.0], [0.0, 11.812, 0.0], [0.0, 0.0, 11.812]], "sites_fractional": [["O", 0.6379, 0.3467, 0.7457], ["Si", 0.2895, 0.0625, 0.3796], ["O", 0.72, 0.6181, 0.5706], ["O", 0.7639, 0.5436, 0.8598], ["Si", 0.7789, 0.5053, 0.9879], ["O", 0.1753, 0.6367, 0.3168], ["Si", 0.7702, 0.3379, 0.7169], ["O", 0.8954, 0.5642, 0.0402], ["O", 0.2321, 0.0921, 0.2576], ["Al", 0.0549, 0.7256, 0.5827], ["O", 0.8384, 0.0181, 0.6686], ["O", 0.1932, 0.339, 0.3397], ["N", 0.2979, 0.6223, 0.5505], ["O", 0.5935, 0.8605, 0.3375], ["O", 0.4275, 0.011, 0.3243], ["O", 0.4085, 0.3277, 0.729], ["N", 0.8647, 0.3366, 0.2393], ["O", 0.0954, 0.2435, 0.8834], ["Si", 0.4639, 0.878, 0.3833], ["Si", 0.9819, 0.9665, 0.6871], ["O", 0.2001, 0.0551, 0.8166], ["O", 0.5489, 0.2307, 0.5816], ["O", 0.8056, 0.9507, 0.2998], ["O", 0.452, 0.8342, 0.122], ["O", 0.1283, 0.669, 0.6933], ["Si", 0.8057, 0.735, 0.6013], ["Si", 0.4445, 0.3187, 0.2134], ["O", 0.1883, 0.4765, 0.1569], ["Si", 0.1965, 0.3502, 0.2018], ["Al", 0.6624, 0.0391, 0.0265], ["O", 0.6741, 0.5397, 0.0676], ["Si", 0.4423, 0.7085, 0.7937], ["O", 0.2235, 0.4653, 0.706], ["Al", 0.6701, 0.203, 0.5061], ["Si", 0.5981, 0.5205, 0.1792], ["O", 0.9195, 0.7938, 0.0233], ["N", 0.184, 0.1079, 0.0355], ["Si", 0.4183, 0.7224, 0.2012], ["O", 0.956, 0.1155, 0.2564], ["Si", 0.9233, 0.0098, 0.3377], ["O", 0.9642, 0.895, 0.8035], ["N", 0.3746, 0.7742, 0.3361], ["O", 0.4171, 0.3576, 0.3424], ["Si", 0.0113, 0.83, 0.9111], ["O", 0.7848, 0.8511, 0.5295], ["Si", 0.2817, 0.1372, 0.1379], ["O", 0.7997, 0.3719, 0.9916], ["Si", 0.8757, 0.1552, 0.7057], ["N", 0.5183, 0.5108, 0.5556], ["Si", 0.8185, 0.242, 0.9588], ["Si", 0.2725, 0.6775, 0.4105], ["O", 0.5197, 0.2057, 0.2326], ["O", 0.3325, 0.627, 0.7877], ["O", 0.7929, 0.2302, 0.6159], ["N", 0.5663, 0.6465, 0.7548], ["Si", 0.5479, 0.021, 0.8071], ["Si", 0.3092, 0.3113, 0.4104], ["O", 0.0415, 0.6956, 0.9044], ["O", 0.3085, 0.6643, 0.1403], ["O", 0.4553, 0.7584, 0.9203], ["O", 0.7089, 0.7475, 0.9509], ["O", 0.8387, 0.4671, 0.4321], ["Si", 0.1325, 0.1674, 0.772], ["Si", 0.5779, 0.6227, 0.6123], ["O", 0.4066, 0.8119, 0.7072], ["N", 0.2221, 0.9836, 0.4649], ["O", 0.7049, 0.2911, 0.4], ["Si", 0.1132, 0.9014, 0.4623], ["O", 0.3999, 0.0717, 0.115], ["O", 0.106, 0.9086, 0.9649], ["Si", 0.1912, 0.6109, 0.1858], ["Si", 0.4989, 0.0723, 0.2118], ["Si", 0.6866, 0.9071, 0.2462], ["N", 0.0133, 0.11, 0.7089], ["N", 0.6199, 0.0125, 0.1753], ["O", 0.088, 0.2792, 0.1412], ["O", 0.6786, 0.0563, 0.4964], ["O", 0.7825, 0.9567, 0.0034], ["O", 0.5253, 0.6353, 0.2031], ["Si", 0.2449, 0.6029, 0.6848], ["Si", 0.7867, 0.9873, 0.5323], ["O", 0.2055, 0.2448, 0.6859], ["Si", 0.3956, 0.5282, 0.4983], ["Si", 0.8382, 0.533, 0.5489], ["O", 0.026, 0.9205, 0.3529], ["N", 0.3141, 0.2796, 0.154], ["O", 0.7301, 0.8058, 0.1621], ["Si", 0.9861, 0.6605, 0.027], ["O", 0.7063, 0.172, 0.9851], ["N", 0.9191, 0.6531, 0.5609], ["N", 0.8414, 0.2471, 0.8114], ["O", 0.4501, 0.9192, 0.5115], ["N", 0.542, 0.978, 0.9426], ["O", 0.326, 0.181, 0.439], ["O", 0.0815, 0.6623, 0.1207], ["N", 0.0328, 0.8851, 0.587], ["Si", 0.5055, 0.8619, 0.6239], ["Si", 0.7752, 0.8262, 0.0339], ["Al", 0.7016, 0.6741, 0.8251], ["Si", 0.2886, 0.3533, 0.6699], ["N", 0.933, 0.1945, 0.0403], ["O", 0.3213, 0.9285, 0.9593], ["O", 0.155, 0.7647, 0.4681], ["O", 0.3154, 0.383, 0.5303], ["N", 0.586, 0.9496, 0.6985], ["O", 0.8931, 0.0487, 0.4674], ["O", 0.6795, 0.4787, 0.2805], ["Si", 0.7735, 0.3885, 0.3331], ["Si", 0.5298, 0.2654, 0.7097], ["O", 0.8318, 0.4432, 0.6557], ["O", 0.3613, 0.5619, 0.3704], ["Si", 0.0748, 0.2035, 0.0144], ["Si", 0.9319, 0.233, 0.1864], ["Si", 0.4466, 0.8761, 0.9889], ["Si", 0.208, 0.9978, 0.9427], ["O", 0.5303, 0.1565, 0.7966], ["O", 0.5624, 0.7512, 0.56], ["O", 0.7875, 0.7535, 0.7322], ["O", 0.5077, 0.4185, 0.1487]]}, "structure_after_r2scan": {"lattice_angstrom": [[11.524, -0.058, 0.241], [-0.058, 11.901, 0.255], [0.241, 0.255, 11.853]], "sites_fractional": [["O", 0.6367, 0.3414, 0.7433], ["Si", 0.2907, 0.0689, 0.38], ["O", 0.7176, 0.6174, 0.5753], ["O", 0.7711, 0.5558, 0.8578], ["Si", 0.7919, 0.5061, 0.9811], ["O", 0.1709, 0.6277, 0.3322], ["Si", 0.7723, 0.3305, 0.7112], ["O", 0.9214, 0.5493, 0.0202], ["O", 0.2337, 0.0999, 0.2591], ["Al", 0.0554, 0.7234, 0.5856], ["O", 0.8351, 0.0126, 0.6688], ["O", 0.1921, 0.3367, 0.3391], ["N", 0.292, 0.6175, 0.5549], ["O", 0.595, 0.863, 0.3397], ["O", 0.428, 0.0133, 0.3231], ["O", 0.4021, 0.3211, 0.7316], ["N", 0.8715, 0.3486, 0.2368], ["O", 0.0955, 0.2399, 0.8766], ["Si", 0.4606, 0.8785, 0.3833], ["Si", 0.9803, 0.9588, 0.6883], ["O", 0.2074, 0.0568, 0.8201], ["O", 0.5456, 0.2318, 0.581], ["O", 0.8122, 0.9506, 0.2927], ["O", 0.4554, 0.8329, 0.1223], ["O", 0.1166, 0.6594, 0.6998], ["Si", 0.8056, 0.7347, 0.597], ["Si", 0.4512, 0.3231, 0.2063], ["O", 0.1857, 0.481, 0.1628], ["Si", 0.1975, 0.3526, 0.2009], ["Al", 0.6632, 0.034, 0.0183], ["O", 0.6981, 0.5491, 0.0733], ["Si", 0.43, 0.703, 0.8004], ["O", 0.2168, 0.4564, 0.7079], ["Al", 0.6702, 0.2007, 0.5059], ["Si", 0.606, 0.5251, 0.1776], ["O", 0.9143, 0.7804, 0.019], ["N", 0.1892, 0.1174, 0.0365], ["Si", 0.4194, 0.722, 0.2052], ["O", 0.9591, 0.1238, 0.2557], ["Si", 0.9277, 0.0118, 0.3342], ["O", 0.9679, 0.8859, 0.8066], ["N", 0.3734, 0.7751, 0.3371], ["O", 0.4194, 0.3649, 0.3322], ["Si", 0.0175, 0.8354, 0.9201], ["O", 0.7805, 0.8508, 0.5243], ["Si", 0.2862, 0.1453, 0.1366], ["O", 0.7931, 0.372, 0.9787], ["Si", 0.8751, 0.148, 0.7046], ["N", 0.5138, 0.5084, 0.5687], ["Si", 0.8179, 0.243, 0.9547], ["Si", 0.2719, 0.6765, 0.416], ["O", 0.5241, 0.209, 0.2293], ["O", 0.3212, 0.6163, 0.7942], ["O", 0.7936, 0.2244, 0.6143], ["N", 0.5596, 0.6456, 0.7618], ["Si", 0.5446, 0.0139, 0.8022], ["Si", 0.3113, 0.3145, 0.4073], ["O", 0.0761, 0.7117, 0.9228], ["O", 0.3045, 0.6685, 0.1506], ["O", 0.4383, 0.7545, 0.9239], ["O", 0.697, 0.7523, 0.9497], ["O", 0.838, 0.4738, 0.429], ["Si", 0.1322, 0.1612, 0.7697], ["Si", 0.5722, 0.6203, 0.6204], ["O", 0.3927, 0.8048, 0.7107], ["N", 0.2196, 0.9906, 0.4704], ["O", 0.7087, 0.2935, 0.4013], ["Si", 0.1135, 0.9029, 0.4622], ["O", 0.4064, 0.0801, 0.1118], ["O", 0.0899, 0.9304, 0.9767], ["Si", 0.185, 0.6107, 0.2001], ["Si", 0.5037, 0.0773, 0.2082], ["Si", 0.6907, 0.9089, 0.2434], ["N", 0.0137, 0.1002, 0.7104], ["N", 0.6247, 0.0139, 0.1708], ["O", 0.09, 0.2839, 0.1373], ["O", 0.6765, 0.0563, 0.4976], ["O", 0.7867, 0.9527, 0.9945], ["O", 0.5279, 0.6356, 0.1995], ["Si", 0.2365, 0.5949, 0.6908], ["Si", 0.7844, 0.9851, 0.5333], ["O", 0.2014, 0.2397, 0.6748], ["Si", 0.395, 0.5277, 0.5038], ["Si", 0.8376, 0.5348, 0.5453], ["O", 0.0324, 0.9234, 0.3501], ["N", 0.319, 0.2871, 0.1486], ["O", 0.7287, 0.8068, 0.1619], ["Si", 0.9983, 0.6576, 0.031], ["O", 0.7033, 0.1697, 0.9803], ["N", 0.9198, 0.6538, 0.5535], ["N", 0.8446, 0.2422, 0.8062], ["O", 0.4425, 0.9146, 0.5108], ["N", 0.543, 0.97, 0.9383], ["O", 0.3324, 0.1847, 0.4348], ["O", 0.0704, 0.6624, 0.1416], ["N", 0.027, 0.8797, 0.5868], ["Si", 0.4954, 0.8563, 0.6238], ["Si", 0.77, 0.8228, 0.03], ["Al", 0.6974, 0.6796, 0.8262], ["Si", 0.2855, 0.3496, 0.6672], ["N", 0.9317, 0.204, 0.0411], ["O", 0.315, 0.9275, 0.9716], ["O", 0.1596, 0.768, 0.4698], ["O", 0.3164, 0.383, 0.5269], ["N", 0.5765, 0.9426, 0.6946], ["O", 0.8945, 0.0465, 0.4635], ["O", 0.6776, 0.4822, 0.2844], ["Si", 0.7765, 0.3951, 0.3328], ["Si", 0.5267, 0.2621, 0.7088], ["O", 0.8346, 0.439, 0.6501], ["O", 0.3678, 0.5657, 0.3761], ["Si", 0.0769, 0.2085, 0.012], ["Si", 0.9341, 0.2422, 0.1851], ["Si", 0.4427, 0.8705, 0.9894], ["Si", 0.2075, 0.0055, 0.9506], ["O", 0.5291, 0.1486, 0.7927], ["O", 0.5544, 0.7471, 0.5627], ["O", 0.7863, 0.7574, 0.7263], ["O", 0.521, 0.4228, 0.1388]]}, "run_times": ["r²SCAN and HSE06 on the channel's crystal in our DFT code (8 atoms): 120 s on 16 vCPUs (Intel Xeon).", "melt, quench and vibrations of the glass with PET-MAD, 6 runs (119 atoms): 1,418 to 2,712 s each on 4 vCPUs (AMD EPYC, Intel Xeon).", "r²SCAN relaxation of the glass in our DFT code, 6 runs (119 atoms): 96 to 355 s each on 16 vCPUs (AMD EPYC, Intel Xeon).", "levels of the glass in our DFT code, once with HSE06 and twice with dielectric-dependent PBE0, 6 runs (119 atoms): 161 to 348 s each on 16 vCPUs (AMD EPYC, Intel Xeon).", "melt and quench of the insulator on the channel with PET-MAD, 10 runs (241 atoms): 651 to 1,617 s each on 16 vCPUs (AMD EPYC, Intel Xeon).", "r²SCAN relaxation of the stack in our DFT code, 10 runs (241 atoms): 133 to 693 s each on 16 vCPUs (Intel Xeon)."]}